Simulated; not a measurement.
{"formula": "TiTaInC", "space_group": "P-3m1", "property": "optical response and colour of a metal", "method": {"name": "r²SCAN", "program": "dft", "known_error": "In our tests on 21 metals, its reflectance near 633 nm missed the measured one by 4 percentage points in the median, but by 19 to 28 in copper, TiN and AuAl₂, and in an earlier test by 38 in VN."}, "notes": ["The spectrum is that of independent particles, without local fields or spin–orbit coupling. The free electrons' damping isn't calculated, but taken as 0.1 eV. The transitions between bands are smeared by 0.1 eV, and their lifetimes, which would smooth peaks and dips, are left out.", "A reflectance is a flat surface's at normal incidence, and the colour is that of its mirror reflection in daylight. They and ε are means over polarisations. The film is free-standing and has that mean ε, and the sunlight is AM1.5G. The sphere is far smaller than the wavelength, and a value for a range is a mean over photon energy.", "The lowest plasmon is taken as the first energy at which ε₁ rises through zero with an ε₂ under 2, or under 5 if that zero is sharp. The strongest peak of energy loss can lie far higher. Over 8 eV ε₁ often grazes zero, so the plasmon can be many eV wide, and another zero could have counted. Its energy hasn't been tested against measurement."], "values": {"unscreened_plasma_energy_of_free_electrons_eV": 2.88, "least_unscreened_plasma_energy_over_polarisations_eV": 1.35, "polarisation_of_plasmon_and_onset": "across c", "lowest_plasmon_eV": 16.63, "interband_onset_eV": null, "reflectance_percent": {"450 nm": 45, "550 nm": 49, "633 nm": 48, "650 nm": 49}, "permittivity_at_633_nm": {"ε1": 4.3, "ε2": 18}, "interband_ε2": {"0.5 eV": 51, "0.75 eV": 34, "1 eV": 32, "1.25 eV": 31, "1.5 eV": 28, "2 eV": 18, "3 eV": 17, "5 eV": 13}, "colour_CIELAB": {"L*": 75, "a*": -2, "b*": 3, "C*": 4}, "sunlight_absorbed_by_an_opaque_piece_percent": 47, "daylight_through_a_10_nm_film_percent": 25, "width_of_hyperbolic_range_eV": 0.0, "absorption_of_a_small_sphere_in_water_um2_per_um3": {"400 to 700 nm": 12, "700 to 1350 nm": 4.6}, "mean_interband_ε2_from_800_to_2500_nm": 34}, "structure": {"cell": {"a": 3.139, "c": 14.304}, "sites": [["Ti", "2d", "1/3", "2/3", 0.0776], ["Ta", "2d", "1/3", "2/3", 0.4155], ["In", "2d", "1/3", "2/3", 0.7551], ["C", "1a", 0, 0, 0], ["C", "1b", 0, 0, 0.5]], "relaxed_in": "r²SCAN", "starting_structure": "a guess, made by putting other elements into a structure that a learned potential had relaxed, and scaling its cell"}, "ground_state": {"method": "r²SCAN", "program": "dft", "energy_above_hull_meV_per_atom": 24, "magnetic_order": "none"}, "notes_on_the_results": {"notes": ["The free electrons' plasma energy is 2.88 eV (3.4 across c and 1.3 along c). The plasmon is given for light polarised across c, where the crystal conducts best. That polarisation's ε₁ first rises through zero at 0.68 eV, but with an ε₂ of 36 that is too damped to count as a plasmon. The lowest zero that is sharp, or has little loss, is the plasmon at 16.63 eV.", "Up to 8 eV, the mean ε₂ of the transitions between bands has a local peak of 51 at 0.5 eV. For light polarised across c, the ε₂ of the transitions between bands is already over 1 at 0.3 eV, the lowest energy that is looked at, so no onset is given. A clear window, in which it stays under 1 just above the plasmon, is looked for only where the plasmon lies under 5 eV.", "At 633 nm, depending on the polarisation, it reflects 51% across c and 42% along c, a contrast of 9 points.", "The absorption of a small sphere of it in water has no strong, clear peak between 0.5 and 5 eV, but rises to 39 μm² per μm³ by 5 eV. The sphere's plasmon needs ε₁ near −3.5 and a small ε₂.", "From 4.42 eV to 5.38 eV, ε₁ is negative for one polarisation and positive for another, and that is the widest of several such stretches. But to count as hyperbolic it has to be larger in size than ε₂ in both, and no such range is 0.05 eV wide. Within that stretch it comes nearest at 4.72 eV, where ε is −1.5 + 12i across c and 3.8 + 13i along c."]}, "run_times": {"this_property": ["r²SCAN single point with independent-particle optics (8 atoms, 576 k-points, 101 bands, k·p interpolation between the k-points): 80 s on 4 vCPUs (Intel Xeon)."]}}